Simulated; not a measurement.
{"series": "The ions of SiF₄₋ₙ(NMe2)ₙ, in the gas", "what_changes": "the number of F ligands that NMe2 replaces, n", "about": "These values are gathered from the members' own records, and the series may have further members that aren't given here. A pair of members is compared in the methods that have both. The methods disagree on it if two put it in opposite orders, each by more than any stated margin, and it's otherwise too close to tell if one is within that margin. Signs are counted likewise. A percentage is null where the mean size is within the margin. Agreement between methods doesn't show that they're right.", "quantities": [{"quantity": "the vertical ionisation energy, in eV", "methods_and_checks": ["Single points in PySCF, in a triple-zeta basis with diffuse functions (quadruple zeta for CCSD(T)), on ωB97X-D3(BJ) structures, with a shared spin–orbit shift and, unless the value is vertical, zero-point energy. A member may never have been made. The check that follows covers only the members that are marked as within it. On 58 measured vertical ionisation energies of main-group molecules (all closed-shell, and mostly halides, hydrides and organics), ωB97M-V is off by a mean of 0.14 eV (1.3%), which passes the limit of 3% that was set beforehand, as do its trends."], "members": [{"member": "SiF4", "note": "It's within the check. ωB97M-V's vertical ionisation energy is 0.64 eV (4%) below the measured value that our check had for this molecule. CCSD(T) is within 0.06 eV of it. ωB97M-V is 0.70 eV from CCSD(T) for this value, so the main value is unsure.", "ωB97M-V": 15.81, "PBE0-D3(BJ)": 15.4, "r²SCAN-D4": 14.8, "B2GP-PLYP-D3(BJ)": 16.01, "CCSD(T)": 16.51}, {"member": "SiF3(NMe2)", "ωB97M-V": 9.54, "PBE0-D3(BJ)": 9.41, "r²SCAN-D4": 9.25, "B2GP-PLYP-D3(BJ)": 9.57, "CCSD(T)": 9.67}, {"member": "SiF(NMe2)3", "ωB97M-V": 8.39, "PBE0-D3(BJ)": 7.96, "r²SCAN-D4": 7.61, "B2GP-PLYP-D3(BJ)": 8.37}, {"member": "Si(NMe2)4", "ωB97M-V": 7.78, "PBE0-D3(BJ)": 7.23, "r²SCAN-D4": 6.87, "B2GP-PLYP-D3(BJ)": 7.41}], "agreement": {"margin": 0.05, "all methods": {"on_each_member's_sign": {"agree": 4, "disagree": 0}, "on_each_pair's_order": {"agree": 6, "disagree": 0}}, "PBE0-D3(BJ) against ωB97M-V": {"on_each_member's_sign": {"agree": 4, "disagree": 0}, "on_each_pair's_order": {"agree": 6, "disagree": 0}, "mean_difference": -0.38, "mean_absolute_difference_as_percent_of_the_mean_size": 3.7, "mean_absolute_difference_in_changes_between_members_as_percent_of_their_mean_size": 5.1}, "r²SCAN-D4 against ωB97M-V": {"on_each_member's_sign": {"agree": 4, "disagree": 0}, "on_each_pair's_order": {"agree": 6, "disagree": 0}, "mean_difference": -0.747, "mean_absolute_difference_as_percent_of_the_mean_size": 7.2, "mean_absolute_difference_in_changes_between_members_as_percent_of_their_mean_size": 9.1}, "B2GP-PLYP-D3(BJ) against ωB97M-V": {"on_each_member's_sign": {"agree": 4, "disagree": 0}, "on_each_pair's_order": {"agree": 6, "disagree": 0}, "mean_difference": -0.04, "mean_absolute_difference_as_percent_of_the_mean_size": 1.5, "mean_absolute_difference_in_changes_between_members_as_percent_of_their_mean_size": 7.0}, "CCSD(T) against ωB97M-V": {"on_each_member's_sign": {"agree": 2, "disagree": 0}, "on_each_pair's_order": {"agree": 1, "disagree": 0}, "mean_difference": 0.415, "mean_absolute_difference_as_percent_of_the_mean_size": 3.3, "mean_absolute_difference_in_changes_between_members_as_percent_of_their_mean_size": 9.1}}}, {"quantity": "the adiabatic ionisation energy, in eV", "methods_and_checks": ["Single points in PySCF, in a triple-zeta basis with diffuse functions (quadruple zeta for CCSD(T)), on ωB97X-D3(BJ) structures, with a shared spin–orbit shift and, unless the value is vertical, zero-point energy. A member may never have been made. Each ion has the lowest form that any start reached. Other isomers weren't searched for, and may lie lower. The check that follows covers only the members that are marked as within it. On 34 measured adiabatic ionisation energies of main-group molecules (mostly small hydrides, halides and alkyls, and none of Ga, In, Sn or Zn), ωB97M-V is off by a mean of 0.16 eV (1.6%), which passes the limit of 3% that was set beforehand, as do its trends."], "members": [{"member": "SiF4", "note": "It's within the check. ωB97M-V is 0.44 eV from CCSD(T) for this value, so the main value is unsure.", "ωB97M-V": 15.12, "PBE0-D3(BJ)": 14.95, "r²SCAN-D4": 14.72, "B2GP-PLYP-D3(BJ)": 15.37, "CCSD(T)": 15.56}, {"member": "SiF3(NMe2)", "ωB97M-V": 8.94, "PBE0-D3(BJ)": 8.8, "r²SCAN-D4": 8.66, "B2GP-PLYP-D3(BJ)": 8.94, "CCSD(T)": 9.02}, {"member": "SiF(NMe2)3", "ωB97M-V": 7.61, "PBE0-D3(BJ)": 7.29, "r²SCAN-D4": 7.07, "B2GP-PLYP-D3(BJ)": 7.45}, {"member": "Si(NMe2)4", "ωB97M-V": 7.28, "PBE0-D3(BJ)": 6.97, "r²SCAN-D4": 6.76, "B2GP-PLYP-D3(BJ)": 7.11}], "agreement": {"margin": 0.05, "all methods": {"on_each_member's_sign": {"agree": 4, "disagree": 0}, "on_each_pair's_order": {"agree": 6, "disagree": 0}}, "PBE0-D3(BJ) against ωB97M-V": {"on_each_member's_sign": {"agree": 4, "disagree": 0}, "on_each_pair's_order": {"agree": 6, "disagree": 0}, "mean_difference": -0.235, "mean_absolute_difference_as_percent_of_the_mean_size": 2.4, "mean_absolute_difference_in_changes_between_members_as_percent_of_their_mean_size": 2.7}, "r²SCAN-D4 against ωB97M-V": {"on_each_member's_sign": {"agree": 4, "disagree": 0}, "on_each_pair's_order": {"agree": 6, "disagree": 0}, "mean_difference": -0.435, "mean_absolute_difference_as_percent_of_the_mean_size": 4.5, "mean_absolute_difference_in_changes_between_members_as_percent_of_their_mean_size": 3.6}, "B2GP-PLYP-D3(BJ) against ωB97M-V": {"on_each_member's_sign": {"agree": 4, "disagree": 0}, "on_each_pair's_order": {"agree": 6, "disagree": 0}, "mean_difference": -0.02, "mean_absolute_difference_as_percent_of_the_mean_size": 1.5, "mean_absolute_difference_in_changes_between_members_as_percent_of_their_mean_size": 5.7}, "CCSD(T) against ωB97M-V": {"on_each_member's_sign": {"agree": 2, "disagree": 0}, "on_each_pair's_order": {"agree": 1, "disagree": 0}, "mean_difference": 0.26, "mean_absolute_difference_as_percent_of_the_mean_size": 2.2, "mean_absolute_difference_in_changes_between_members_as_percent_of_their_mean_size": 5.8}}}, {"quantity": "the peak of the total cross section for ionisation by electrons, in Å²", "methods_and_checks": ["The binary-encounter-Bethe (BEB) model, on PySCF's Hartree–Fock orbitals with its threshold moved to DFT's ionisation energy, or on G₀W₀'s levels from ωB97X-D3(BJ). Both have core potentials beyond Ne. On 13 measured peak cross sections of main-group molecules (etchants, CO2 and halides of Si, Ga, Ge and Sn), BEB on Hartree–Fock's levels is off by a mean of 1.54 Å² (20.6%), and it misses the limits that were set beforehand (20% in values, 50% in their differences, and 85% of those with the right sign). On those 13, BEB on G₀W₀'s levels is off by 22.7%, and misses the limits too. On 7 more (alcohols, oxides of nitrogen and C2H2), which are too few to judge, the two are off by 12.5% and 20.6%, or 16.1% and 19.5% with a rough value for SiMe4."], "members": [{"member": "SiF4", "BEB on Hartree–Fock's levels": 5.86, "BEB on G₀W₀'s levels": 6.49}, {"member": "SiF3(NMe2)", "BEB on Hartree–Fock's levels": 11.8, "BEB on G₀W₀'s levels": 13.3}, {"member": "SiF(NMe2)3", "BEB on Hartree–Fock's levels": 26.7, "BEB on G₀W₀'s levels": 29.4}, {"member": "Si(NMe2)4", "BEB on Hartree–Fock's levels": 33.5, "BEB on G₀W₀'s levels": 38.3}], "agreement": {"BEB on G₀W₀'s levels against BEB on Hartree–Fock's levels": {"on_each_member's_sign": {"agree": 4, "disagree": 0}, "on_each_pair's_order": {"agree": 6, "disagree": 0}, "mean_difference": 2.41, "mean_absolute_difference_as_percent_of_the_mean_size": 12.4, "mean_absolute_difference_in_changes_between_members_as_percent_of_their_mean_size": 14.0}}}, {"quantity": "the mean static electronic polarisability, in Å³", "methods_and_checks": ["ωB97M-V without its VV10 term, in PySCF, with all electrons in x2c-TZVPPall and diffuse functions. The polarisability is the electronic part alone, from the dipole in small static fields. The check that follows covers only the members that are marked as within it. On 16 measured polarisabilities (of hydrides, halides, three metallocenes and OsO4), ωB97M-V is off by a mean of 0.31 Å³ (3.6%), which passes the limit of 6% that was set beforehand, as do its trends."], "members": [{"member": "SiF4", "note": "It's within the check.", "ωB97M-V": 3.41}, {"member": "SiF3(NMe2)", "ωB97M-V": 8.3}, {"member": "SiF(NMe2)3", "ωB97M-V": 18.5}, {"member": "Si(NMe2)4", "ωB97M-V": 23.6}]}]}